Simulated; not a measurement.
{"formula": "CuMg30AlO32", "space_group": "P4/mmm", "property": "dielectric response", "method": {"name": "r²SCAN perturbation theory, at 0 K", "program": "dft", "known_error": "In our tests against measurements, in r²SCAN, electronic permittivities under 5, in transition metals' compounds, were typically 10% off (4 crystals), and static ones under 20 were 4% off (85, mostly measured at room temperature)."}, "notes": ["But for a few atoms, the crystal's cell is nearly 32 copies of a smaller one. The smaller cell's bands and phonon branches are folded into this one's zone, so a gap may be direct, or a state or mode lie at Γ, only by that folding.", "Our six compounds of Cu had electronic permittivities 15 to 38% too high.", "The indices and the reflectance, at normal incidence, hold well below the gap and above the vibrations, and the polarisability is by Clausius and Mossotti's relation. A single permittivity is a mean over directions, and the single index and the reflectance follow from the mean electronic permittivity. The principal indices are listed lowest first, and the birefringence is their spread.", "Tensors have x along a and y in the plane of a and b, and a Born tensor is that of the atom at its site's listed position, with a row for each direction of the field. An element's sites are numbered in the structure's order.", "The listed frequencies are harmonic, at Γ and transverse, with each degenerate set given once. Stability away from Γ wasn't calculated.", "The remaining notes are on the crystal's structure and ground state.", "r²SCAN binds monovalent Cu in oxides too weakly against divalent Cu and the metal, by about 0.1 eV for each Cu atom in our test against measurement. So it makes Cu₂O unstable against CuO and Cu, though the real one is stable.", "r²SCAN puts Cu's and Ag's filled d levels too high, so such a compound's gap is typically 0.8 to 1.5 eV too narrow, and can close."], "caution": "The crystal's structure or ground state is in some doubt; see the notes after the results.", "structure": {"cell": {"a": 8.395, "c": 8.43}, "sites": [["Cu", "1a", 0, 0, 0], ["Mg", "1c", 0.5, 0.5, 0], ["Mg", "1d", 0.5, 0.5, 0.5], ["Mg", "2e", 0, 0.5, 0.5], ["Mg", "2f", 0, 0.5, 0], ["Mg", "4j", 0.2481, 0.2481, 0], ["Mg", "4k", 0.2501, 0.2501, 0.5], ["Mg", "8s", 0.2481, 0, 0.2468], ["Mg", "8t", 0.2496, 0.5, 0.2489], ["Al", "1b", 0, 0, 0.5], ["O", "2g", 0, 0, 0.2806], ["O", "2h", 0.5, 0.5, 0.2514], ["O", "4i", 0, 0.5, 0.2539], ["O", "4l", 0.2594, 0, 0], ["O", "4m", 0.2391, 0, 0.5], ["O", "4n", 0.251, 0.5, 0], ["O", "4o", 0.2485, 0.5, 0.5], ["O", "8r", 0.2494, 0.2494, 0.2504]], "relaxed_in": "r²SCAN", "starting_structure": "a calculated one from the Materials Project"}, "values": {"static_permittivity": 10.5, "electronic_permittivity": 3.08, "ionic_permittivity": 7.44, "refractive_index": 1.75, "principal_refractive_indices": [1.754, 1.754, 1.755], "birefringence": 0.002, "reflectance_below_the_gap": 0.075, "electronic_polarisability_Å3_per_formula_unit": 58.0, "static_permittivity_tensor": [[10.5, 0, 0], [0, 10.5, 0], [0, 0, 10.5]], "electronic_permittivity_tensor": [[3.08, 0, 0], [0, 3.08, 0], [0, 0, 3.08]], "born_charges_e": [{"site": "Cu", "mean": 1.14, "tensor": [[1.18, 0, 0], [0, 1.18, 0], [0, 0, 1.07]]}, {"site": "Mg1", "mean": 1.98, "tensor": [[1.98, 0, 0], [0, 1.98, 0], [0, 0, 1.97]]}, {"site": "Mg2", "mean": 1.99, "tensor": [[1.99, 0, 0], [0, 1.99, 0], [0, 0, 1.98]]}, {"site": "Mg3", "mean": 2.02, "tensor": [[1.98, 0, 0], [0, 2.09, 0], [0, 0, 1.99]]}, {"site": "Mg4", "mean": 2.0, "tensor": [[1.96, 0, 0], [0, 2.08, 0], [0, 0, 1.97]]}, {"site": "Mg5", "mean": 1.98, "tensor": [[2.0, 0.08, 0], [0.08, 2.0, 0], [0, 0, 1.94]]}, {"site": "Mg6", "mean": 1.99, "tensor": [[1.98, 0.05, 0], [0.05, 1.98, 0], [0, 0, 2.01]]}, {"site": "Mg7", "mean": 1.99, "tensor": [[2.0, 0, 0.03], [0, 1.95, 0], [0.04, 0, 2.03]]}, {"site": "Mg8", "mean": 1.99, "tensor": [[1.98, 0, 0], [0, 2.0, 0], [0, 0, 1.98]]}, {"site": "Al", "mean": 2.96, "tensor": [[2.95, 0, 0], [0, 2.95, 0], [0, 0, 3.0]]}, {"site": "O1", "mean": -2.04, "tensor": [[-1.83, 0, 0], [0, -1.83, 0], [0, 0, -2.46]]}, {"site": "O2", "mean": -1.99, "tensor": [[-1.99, 0, 0], [0, -1.99, 0], [0, 0, -1.98]]}, {"site": "O3", "mean": -2.0, "tensor": [[-1.96, 0, 0], [0, -2.06, 0], [0, 0, -1.99]]}, {"site": "O4", "mean": -1.96, "tensor": [[-2.15, 0, 0], [0, -1.89, 0], [0, 0, -1.84]]}, {"site": "O5", "mean": -2.04, "tensor": [[-2.24, 0, 0], [0, -1.9, 0], [0, 0, -1.99]]}, {"site": "O6", "mean": -2.0, "tensor": [[-1.99, 0, 0], [0, -2.05, 0], [0, 0, -1.96]]}, {"site": "O7", "mean": -1.99, "tensor": [[-1.97, 0, 0], [0, -2.0, 0], [0, 0, -2.0]]}, {"site": "O8", "mean": -1.98, "tensor": [[-1.97, -0.02, -0.01], [-0.02, -1.97, -0.01], [-0.01, -0.01, -1.98]]}], "infrared_active_frequencies_cm-1": [98, 116, 215, 229, 232, 239, 268, 271, 273, 281, 285, 289, 295, 307, 311, 321, 332, 339, 348, 358, 366, 378, 381, 382, 387, 396, 403, 404, 412, 416, 421, 426, 437, 438, 443, 454, 454, 456, 482, 485, 510, 516, 531, 544, 560, 562, 582, 585, 604, 617, 633, 650], "permittivity_that_each_adds": [0.12, 0.09, 0.05, 0.04, 0.05, 0.0, 0.02, 0.0, 0.02, 0.0, 0.05, 0.14, 0.1, 0.0, 0.2, 0.1, 0.47, 0.03, 0.12, 0.03, 0.14, 0.05, 0.31, 0.17, 1.11, 1.37, 0.38, 0.03, 1.21, 0.76, 0.0, 0.03, 0.0, 0.03, 0.0, 0.03, 0.02, 0.0, 0.01, 0.03, 0.02, 0.02, 0.0, 0.03, 0.0, 0.0, 0.01, 0.0, 0.0, 0.01, 0.0, 0.04], "other_optical_frequencies_cm-1": [209, 215, 215, 222, 225, 255, 256, 262, 267, 268, 271, 273, 277, 282, 290, 311, 313, 316, 321, 322, 323, 324, 325, 326, 329, 330, 344, 347, 348, 356, 359, 362, 364, 366, 367, 369, 370, 375, 377, 378, 380, 380, 381, 384, 384, 402, 409, 412, 418, 418, 421, 423, 425, 427, 428, 429, 441, 444, 445, 446, 447, 457, 464, 465, 466, 467, 468, 475, 497, 502, 507, 509, 515, 552, 577, 580, 586, 594, 595, 596, 596, 597, 614, 631, 631, 648], "highest_polar_longitudinal_frequency_cm-1": 741}, "ground_state": {"method": "r²SCAN", "program": "dft", "energy_above_hull_meV_per_atom": 25, "magnetic_order": "none"}, "notes_on_the_results": {"notes": ["Of the 7.44 that the ions add to the mean permittivity, 1.37 comes from the vibration at 396 cm⁻¹ (kinetic energy 55% Mg and 45% O), 1.21 from that at 412 cm⁻¹ (49% O and 48% Mg) and 1.11 from that at 387 cm⁻¹ (55% Mg and 42% O). The lowest vibration that adds 0.1 or more is at 98 cm⁻¹ (93% Cu), and adds 0.12. The polar vibrations' mean frequency, weighted by what each adds and taken over inverse squares, is 324 cm⁻¹.", "The lowest optical vibration's kinetic energy is 93% Cu, and the highest one's 48% Al and 43% O.", "The structure's symmetry forbids piezoelectricity.", "The remaining notes are on the crystal's structure and ground state.", "Learned potentials relaxed some other structures of this formula and put them higher, and DFT didn't calculate them, so one may still be lower."]}, "run_times": {"this_property": ["r²SCAN DFPT Γ-point phonons, permittivity and Born charges with their ground state (64 atoms, 36 k-points, further k-points of its own for the field's response): 9.6 min on 16 vCPUs (AMD EPYC)."]}}